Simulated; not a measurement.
{"formula": "Ba2Mg9In3", "space_group": "C2/c", "property": "electric field gradients and quadrupole couplings", "method": {"name": "r²SCAN", "program": "dft", "known_error": "In our tests on 74 crystals, 83 quadrupole couplings of various elements lay typically 10% from the measured ones, and within 25% four times in five, though small ones can be far off."}, "notes": ["The gradients are for atoms at rest. Vzz is the tensor's principal value of largest size. A coupling is the size of eQVzz/h, for the isotope's tabulated quadrupole moment Q (Stone, IAEA, INDC(NDS)-0833, 2021). A site's number counts its element's sites in the structure's order.", "Spin–orbit coupling is left out, which can move the gradients at and beside In. In our tests it moved some heavy elements' by next to nothing, and Bi's in Bi₂Se₃ by over half."], "caution": "Some of these results are doubtful; see the notes after them.", "structure": {"cell": {"a": 15.574, "b": 8.936, "c": 11.797, "beta": 115.65}, "sites": [["Ba", "8f", 0.1681, 0.0848, 0.2461], ["Mg", "4e", 0, 0.3813, 0.25], ["Mg", "8f", 0.0546, 0.0975, 0.9097], ["Mg", "8f", 0.0942, 0.4189, 0.0417], ["Mg", "8f", 0.0967, 0.3289, 0.7416], ["Mg", "8f", 0.2162, 0.4213, 0.4202], ["In", "4c", 0.25, 0.25, 0], ["In", "8f", 0.0896, 0.2272, 0.4983]], "relaxed_in": "r²SCAN", "starting_structure": "a calculated one from the Alexandria database"}, "values": {"sites": {"Ba": {"Vzz_1e21_V_per_m2": 2.07, "asymmetry": 0.29, "isotope": "137Ba", "quadrupole_coupling_size_MHz": 11.8, "highest_NQR_line_MHz": 6.0}, "Mg1": {"Vzz_1e21_V_per_m2": 0.48, "asymmetry": 0.28, "isotope": "25Mg", "quadrupole_coupling_size_MHz": 2.3, "highest_NQR_line_MHz": 0.68}, "Mg2": {"Vzz_1e21_V_per_m2": -0.34, "asymmetry": 0.29, "isotope": "25Mg", "quadrupole_coupling_size_MHz": 1.62, "highest_NQR_line_MHz": 0.477}, "Mg3": {"Vzz_1e21_V_per_m2": 0.65, "asymmetry": 0.23, "isotope": "25Mg", "quadrupole_coupling_size_MHz": 3.14, "highest_NQR_line_MHz": 0.932}, "Mg4": {"Vzz_1e21_V_per_m2": -0.31, "asymmetry": 0.64, "isotope": "25Mg", "quadrupole_coupling_size_MHz": 1.47, "highest_NQR_line_MHz": 0.414}, "Mg5": {"Vzz_1e21_V_per_m2": 0.56, "asymmetry": 0.26, "isotope": "25Mg", "quadrupole_coupling_size_MHz": 2.71, "highest_NQR_line_MHz": 0.801}, "In1": {"Vzz_1e21_V_per_m2": 1.62, "asymmetry": 0.63, "Vzz_axis": "at 54° to its shortest bond (to Mg)", "isotope": "115In", "quadrupole_coupling_size_MHz": 30.2, "highest_NQR_line_MHz": 4.87}, "In2": {"Vzz_1e21_V_per_m2": -3.23, "asymmetry": 0.44, "Vzz_axis": "at 25° to its shortest bond (to Mg)", "isotope": "115In", "quadrupole_coupling_size_MHz": 60.2, "highest_NQR_line_MHz": 9.88}}}, "ground_state": {"method": "r²SCAN", "program": "dft", "energy_above_hull_meV_per_atom": 4, "magnetic_order": "none"}, "notes_on_the_results": {"notes": ["At In1, a coarser mesh of k-points changes the gradient by 14%.", "By Löwdin's projections, In1's p orbital along the axis of Vzz holds 1.25 electrons, and the two across it 1.18 each on average; In2's p orbital along the axis of Vzz holds 1.20 electrons, and the two across it 1.20 each on average. These counts move charge from anions to cations, so they compare only between sites with like neighbours, and to about 0.03 electron. In our tests an imbalance of under 0.2 electron followed the gradient poorly.", "At Ba, Mg1, Mg2, Mg3, Mg4 and Mg5, a coarser mesh of k-points may change the gradient by up to a quarter, or by 0.04 × 10²¹ V/m² where it is small."]}, "run_times": {"this_property": ["r²SCAN single point with electric field gradients, 2 runs (28 atoms): 43 s (72 k-points) and 52 s (144 k-points) on 16 vCPUs (Intel Xeon).", "r²SCAN single point (28 atoms, 144 k-points): 85 s on 16 vCPUs (Intel Xeon).", "Together these used 48 vCPU-minutes."]}}